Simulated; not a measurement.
{"formula": "HfCo4Au", "space_group": "F-43m", "property": "magnetocrystalline anisotropy and orbital moments", "method": {"name": "r²SCAN with spin–orbit coupling, by second variation with a local stand-in for r²SCAN's exchange–correlation kernel in the spins' response", "program": "dft", "known_error": "We haven't tested its orbital moments against measurements."}, "notes": ["Orbital moments are means over a site's atoms, within atomic spheres, in second variation, and positive where parallel to the atom's spin.", "The finest k-mesh has 512 points, with 56 empty bands and a smearing of 0.1 eV.", "The remaining notes are on the crystal's structure and ground state.", "r²SCAN puts the magnetic metals Cr, Fe and Co too low in energy beside many of their compounds, so one that has been made can seem unstable, most of all where that element is among its competing phases.", "r²SCAN can give a metal moments that are too large, or that the real one lacks, and can choose the wrong order."], "values": {"anisotropy_constant_MJ_per_m3": null, "spin_magnetisation_T": 0.9, "orbital_moments_μB": {"spins along a": {"Hf": -0.026, "Co": 0.088, "Au": -0.005}}}, "structure": {"cell": {"a": 6.827}, "sites": [["Hf", "4a", 0, 0, 0], ["Co", "16e", 0.6259, 0.6259, 0.6259], ["Au", "4c", 0.25, 0.25, 0.25]], "relaxed_in": "r²SCAN", "starting_structure": "a calculated one from the Alexandria database"}, "ground_state": {"method": "r²SCAN", "program": "dft", "energy_above_hull_meV_per_atom": 41, "magnetic_order": "ferromagnetic"}, "notes_on_the_results": {"notes": ["Spin–orbit coupling is added to the collinear state by second variation. In r²SCAN the spin moments within atomic spheres are Hf −0.35, Co 1.80 μB.", "The crystal and its order are cubic, so to second order in the coupling no direction is favoured. The fourth-order constant that is left isn't calculated. In a metal it is usually some hundredths of a MJ/m³, but can be much more where an atom has a large orbital moment."]}, "run_times": {"this_property": ["r²SCAN single point with force-theorem magnetic anisotropy (6 atoms, 8×8×8 k-mesh, spin-polarised): 53 s on 4 vCPUs (Intel Xeon)."]}}